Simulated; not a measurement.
{"fragment": "RuO(chd)", "formula": "RuC6H8O", "covered_by": "O*, 16 in the cell, or 11.8 a nm²", "abbreviations": {"chd": "1,3-cyclohexadiene, C6H8"}, "face": "Ru(10-15)", "about": "Part of a network of reactions for the thermal atomic layer deposition of Ru on itself. The slab was cut from the crystal at rev-vdW-DF2's lattice (a = 2.711, c = 4.276 Å), and is 7.2 Å thick, with its lowest 50% of atoms held. It has narrow (0001) terraces, between steps of both close-packed sorts. In rev-vdW-DF2's tests of this slab with Cl, CO and an adatom, a finer k-mesh than the energies' moved an energy of adsorption by up to 0.01 eV (0.6%), a wider cell (where the site was the same) by 0.01 eV (0.6%), and more held layers by 0.13 eV (7.0%), where the percentages are of those energies' mean size.", "method": "Plane-wave PAW DFT in our DFT code. rev-vdW-DF2 made the structures and vibrations, from starts that learned potentials proposed, and r²SCAN+rVV10, optB88-vdW and RPBE are single points on those structures. optB88-vdW is close kin to rev-vdW-DF2, so their agreement shows little. RPBE has no dispersion, so it binds large fragments too weakly, to the slab and to each other. A star marks what is adsorbed. Energies are electronic, with no zero-point energy unless they say so. PET-MAD ran with D3 dispersion. The slab is Ru80, with its lowest 40 atoms held, in a cell of 1.35 nm² by 25 Å, with a dipole correction. Its k-mesh is 2×2 shifted for structures and 3×3 for energies, which are extrapolated from a Gaussian smearing of 0.2 eV. Each energy had a search for lower electronic states. rev-vdW-DF2's also tested for a magnet, and the other methods have spin only where it found one. In a bond or a structure the slab's atoms are marked (s) and the layer's (l), and z is from the slab's highest atom under the layer alone. Atoms count as bonded within 1.22 times the sum of their covalent radii plus 0.1 Å, and hollows of different stacking aren't told apart. Wavenumbers are with the slab held still, so by the reduced mass the stretch of a bond to one of its atoms is too low, by up to about half where that atom is much the lighter. The layer is held still too, so the stretch of a heavy atom's bond to one of its light atoms can be several times too low. The layer's copies are spectators, and whatever the equation names is added to them. Every structure has that same count, which stay whole on the slab but are arranged anew, and its energy is taken against the layer alone, as its own search arranged it, which needn't be the lowest way. What is added can squeeze the spectators into the rest of a small cell, which can cost more than on a wide face at this coverage. Only a metal atom that is added, bare or in a complex, may bond to spectators, and not if one of its ligands is their like. Any other bond to one counts as another species, and so as another step. Whether such a layer would form, or last at a process's temperature, isn't tested here.", "the_layer_alone_in_rev-vdW-DF2": {"copies_by_their_bonds": {"O to 3 Ru": 12, "O to 2 Ru": 4}}, "known_errors": ["Against 9 binding energies of H, O and small molecules on Ru, Rh and Ir, derived from measurements, the mean absolute error was 0.33 eV (29% of the mean size) in rev-vdW-DF2, 0.49 (43%) in r²SCAN+rVV10, 0.33 (29%) in optB88-vdW and 0.29 (25%) in RPBE. In rev-vdW-DF2, all of them were too strong. RPBE's error is mostly that of NH₃ and two alkanes, which it binds too weakly or not at all. In rev-vdW-DF2, 7 differences between them of over 0.2 eV (0.61 on average) were 25% off, and 100% had the right sign. So rev-vdW-DF2 missed our pass mark (0.2 eV and 25%, with differences under 50% off and 85% right in sign). Trends between faces are barely tested. No measured case had a halogen, a precursor or a large ligand, or was on Mo or a compound.", "In all 26 whole reactions that were checked against tabulated enthalpies (of metal halides, carbonyls and RuO₄), all four methods put the way from the gaseous precursor to the film too far uphill, by a mean 1.6 to 1.9 eV a molecule (47% to 57% of the mean size). Their spread doesn't show this error, and how it's shared among the steps is unknown.", "That check is of clean faces. Among spectators only two values were checked, water's binding among O on Ru and CO's barrier to burning among O on Rh (with 0.44 of a layer, against the measured 0.5), and the mean absolute error was 0.18 eV (20% of the mean size) in rev-vdW-DF2, 0.33 (37%) in r²SCAN+rVV10, 0.18 (21%) in optB88-vdW and 0.27 (30%) in RPBE. These are too few for a pass.", "A lower arrangement may exist. A fragment that is no step's reactant has seldom had such a start.", "Of 161 random states and tops on covered faces, a search twice as long from another seed found one lower by over 0.1 eV for 29 (18%), by 1.12 eV at most, and only a higher one for 25. It found one for 1 of the 2 that had none.", "In 14 random cases with no spin in the narrower cells, VASP's r²SCAN+rVV10 gave the saddles' heights over their two ends within 0.008 eV of this program's on average (1.0% of their mean size), and 0.04 eV at worst."], "search": "The learned potential PET-MAD relaxed 64 starts, and then 64 changes to the lowest. Some were set aside, as it bonded to a spectator (23 starts); two spectators came within bonding distance (7 starts). Another learned potential relaxed the lowest again. DFT relaxed 6 of the proposed structures. The given state is from one that was taken from the path of a step.", "reaction": "Ru(solid) + 6 CH4(g) + H2O(g) → RuO(chd)* + 9 H2(g)", "its_energy_eV": {"covered": {"rev-vdW-DF2": 6.82, "r²SCAN+rVV10": 7.53, "optB88-vdW": 6.67, "RPBE": 9.45, "range": "2.78 eV, 36% of their mean size (0.86 eV without RPBE)", "signs": "agree"}, "clean": {"rev-vdW-DF2": 3.61, "r²SCAN+rVV10": 4.01, "optB88-vdW": 3.67, "RPBE": 6.25}}, "rise_from_the_clean_face_eV": {"rev-vdW-DF2": 3.21, "r²SCAN+rVV10": 3.52, "optB88-vdW": 3.0, "RPBE": 3.21, "range": "0.52 eV, 16% of their mean size (0.52 eV without RPBE)", "signs": "agree"}, "in_rev-vdW-DF2": {"bonded": "Ru to 5 Ru; O to 2 Ru", "bonded_on_the_clean_face": "Ru to 5 Ru; C to 1 Ru (×2); C to 3 Ru; H to 1 Ru; O to 2 Ru", "bonds_to_the_slab_Å": {"Ru1–Ru(s)": [2.62, 2.63, 2.75, 2.79, 2.86], "O16–Ru(s)": [2.0, 2.05]}, "own_bonds_Å": {"Ru1–C2": 2.15, "Ru1–C4": 2.19, "C2–C4": 1.43, "Ru1–C6": 2.37, "C4–C6": 1.42, "C6–C8": 1.51, "C8–C11": 1.54, "Ru1–C14": 2.22, "C2–C14": 1.43, "C11–C14": 1.5, "Ru1–O16": 2.03}, "bader_charge_e": -0.09, "bader_charges_e": {"Ru1": 0.54, "C2": -0.1, "C4": -0.09, "C6": -0.12, "C8": 0.05, "C11": 0.05, "C14": -0.08, "O16": -0.83}, "work_function_eV": {"the_layer_alone": 6.55, "with_it": 5.59}, "wavenumbers_cm-1": "61 68 104 130 141 163 214 248 279 300 342 423 458 513 526 538 585 768 824 831 840 872 910 942 982 993 1000 1057 1110 1123 1163 1211 1263 1303 1329 1389 1401 1412 1440 1449 2904 2920 2976 3020 3058 3067 3084 3119", "to_the_nearest_spectators_Å": ["H7–O(l) 2.51", "H12–O(l) 2.60", "O16–O(l) 2.72"], "structure_Å": "Ru1 0.00 0.00 0.68; C2 -0.90 0.05 2.63; H3 -1.96 0.29 2.67; C4 -0.44 -1.29 2.39; H5 -1.15 -2.10 2.24; C6 0.96 -1.48 2.27; H7 1.28 -2.49 1.99; C8 1.88 -0.70 3.17; H9 2.93 -0.80 2.85; H10 1.82 -1.19 4.16; C11 1.48 0.78 3.27; H12 2.24 1.42 2.79; H13 1.43 1.11 4.32; C14 0.13 1.04 2.64; H15 -0.18 2.08 2.57; O16 -0.68 1.82 0.09; Ru(s) -0.15 1.09 -1.69; Ru(s) 0.17 -1.57 -1.70; Ru(s) -2.18 -0.44 -0.95; Ru(s) 2.04 1.34 -0.29; Ru(s) 2.31 -1.25 -0.25; Ru(s) -2.42 2.16 -0.94; O(l) 3.42 -2.60 0.70; O(l) 2.80 2.86 0.70; O(l) -2.79 3.49 0.48"}, "notes": ["RuO(chd)* is bound differently on the clean face (Ru to 5 Ru; C to 1 Ru (×2); C to 3 Ru; H to 1 Ru; O to 2 Ru), so the two faces' values are of unlike states."], "doubts": ["Some of these results are doubtful; see the notes after them."], "notes_on_the_results": {"doubts": ["In rev-vdW-DF2 1 of 6 starts of RuO(chd)* didn't stay as they were. The lowest of those bonded to a spectator, or changed or pushed off one, 0.28 eV below the given state, which may be short-lived."]}, "run_times": ["a search for a fragment's layers with the learned potential PET-MAD (112 atoms): 3,385 s on 16 vCPUs (AMD EPYC).", "anneals by molecular dynamics, and relaxations with a learned potential, and not DFT (96 atoms): 122 s on one shared H100.", "relaxations with a learned potential, and not DFT, 2 runs (96 to 112 atoms): 2 s each on one shared H100.", "rev-vdW-DF2 relaxation of a slab in our DFT code, 11 runs (96 to 112 atoms): 98 to 1,941 s each on 16 vCPUs (AMD EPYC, Intel Xeon).", "rev-vdW-DF2 single point on a slab in our DFT code, with a search for lower electronic states, 5 runs (96 to 112 atoms): 48 to 2,357 s each on 16 vCPUs (AMD EPYC, Intel Xeon).", "a search for a fragment's poses with the learned potential PET-MAD (96 atoms): 749 s on 16 vCPUs (AMD EPYC).", "a search for a fragment's poses among spectators with the learned potential PET-MAD (112 atoms): 669 s on 16 vCPUs (AMD EPYC).", "r²SCAN+rVV10 single point on a slab in our DFT code, with a search for lower electronic states, 2 runs (96 to 112 atoms): 405 to 406 s each on 16 vCPUs (Intel Xeon).", "optB88-vdW single point on a slab in our DFT code, with a search for lower electronic states, 2 runs (96 to 112 atoms): 70 to 124 s each on 16 vCPUs (AMD EPYC, Intel Xeon).", "RPBE single point on a slab in our DFT code, with a search for lower electronic states, 2 runs (96 to 112 atoms): 100 to 118 s each on 16 vCPUs (AMD EPYC, Intel Xeon).", "rev-vdW-DF2 force constants of an adsorbate by finite differences in our DFT code, 3 runs (112 atoms): 1,101 to 1,445 s each on 16 vCPUs (Intel Xeon)."]}